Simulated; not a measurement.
{"formula": "BaLaAuTeSe2", "space_group": "Cmcm", "property": "effective masses", "method": {"name": "r²SCAN+rVV10 without spin–orbit coupling or phonons, as the bare bands' conductivity masses, averaged over each edge's carriers at 300 K", "program": "The DFT code and BoltzTraP2 26.3.1", "known_error": "In our tests against HSE06 with spin–orbit coupling, r²SCAN's mean masses were 8% off for the electrons of 12 semiconductors and 13% off for the holes of nine, which were mostly too light."}, "notes": ["A carrier's mass is the harmonic mean over directions.", "The distance to the next band is the least at one k-point, among the states within 0.1 eV of the edge.", "Spin–orbit coupling on its heavy atoms can change the masses markedly.", "Coordinates of k are in the reciprocal axes of the conventional cell.", "The remaining notes are on the crystal's structure and ground state.", "The gap in r²SCAN+rVV10 is typically 20 to 30% too narrow, by our tests."], "structure": {"cell": {"a": 4.371, "b": 14.642, "c": 11.563}, "sites": [["Ba", "4c", 0, 0.2272, 0.25], ["La", "4a", 0, 0, 0], ["Au", "4c", 0, 0.5272, 0.25], ["Te", "4c", 0, 0.9084, 0.25], ["Se", "8f", 0, 0.3656, 0.5664]], "relaxed_in": "r²SCAN+rVV10", "starting_structure": "a calculated one from the Open Quantum Materials Database"}, "values": {"electron_mass_mₑ": 0.84, "electron_masses_by_direction_mₑ": {"along a": 0.5, "along c": 1.2, "along b": 1.3}, "electron_density_of_states_mass_mₑ": 1.3, "effective_density_of_conduction_states_at_300_K_per_cm3": 3.6e+19, "conduction_bottom_at": "near k = (0, 0.67, 0)", "distance_to_the_next_conduction_band_eV": 0.06, "hole_mass_mₑ": 0.62, "hole_masses_by_direction_mₑ": {"along a": 0.26, "along c": 1.1, "along b": 12}, "hole_density_of_states_mass_mₑ": 1.1, "effective_density_of_valence_states_at_300_K_per_cm3": 3e+19, "valence_top_at": "Γ", "distance_to_the_next_valence_band_eV": 0.08}, "ground_state": {"method": "r²SCAN+rVV10", "program": "dft", "energy_above_hull_meV_per_atom": 62, "magnetic_order": "none"}, "run_times": {"this_property": ["r²SCAN+rVV10 single point with band energies, 5 runs (12 atoms, 24 k-points): from 7 s (bands at 40 k-points) to 40 s (bands at 320 k-points) on 16 vCPUs (AMD EPYC), summing to 2.0 min.", "r²SCAN+rVV10 single point with band energies (12 atoms, 24 k-points, bands at 1 k-point): 11 s on 4 vCPUs (AMD EPYC).", "BoltzTraP2, band interpolation and Boltzmann transport (12 atoms, 7 bands, 323 irreducible k-points): 4 s on 4 vCPUs (Intel Xeon).", "Together these used 33 vCPU-minutes."]}}